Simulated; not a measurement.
{"formula": "PbB4O7", "space_group": "Pmn2_1", "property": "orbital make-up of the electronic states", "method": {"name": "r²SCAN, with Löwdin's projections of the states", "program": "our DFT code", "known_error": "In our tests on 61 crystals, our DFT code and VASP agreed within 0.05 eV on a centre and 1 point on a share nine times in ten, but another choice of orbitals often changes a share by 10 to 60% of itself, and typically moves a centre by 0.1 eV, or by 0.3 for an early metal's d and 0.7 for a metal's p."}, "notes": ["Our DFT code projects the states on free atoms' orbitals, made orthogonal by Löwdin's method, and our own script averages over energy, so counts and shares are approximate.", "A shell's centre is the mean energy of the middle 80% of its filled states, over all its element's atoms, and its marks are the means around their 10% and 90% points. Its count includes its share of the bonds, so a formally empty shell has one too.", "What a shell has below the lowest energy that is counted, as in the 2s bands of N, O and F, is left out, so its count can be short.", "Energies are from the valence-band top, and states are counted down to −12 eV, or −17 for Pb 6s. A shell may have gaps between its marks, so its centre is a mean and needn't be a level. Weight in a distant band can pull a mark far out, and the centre too.", "The shares of the highest filled and the lowest empty state are means over any states that are degenerate with them. Those within 0.3 eV can differ, since a flatter band nearby can outweigh that state.", "The rest of the states lies in shells that aren't named, such as most elements' outer s, or in no orbital, as between the atoms.", "These states are calculated without spin–orbit coupling, which would split Pb 6p.", "The remaining notes are on the crystal's structure and ground state.", "The gap in r²SCAN is typically 20 to 30% too narrow, by our tests.", "With spin–orbit coupling a gap in r²SCAN is usually too narrow, so it needn't be nearer the real one than the gap without."], "structure": {"cell": {"a": 10.858, "b": 4.46, "c": 4.249}, "sites": [["Pb", "2a", 0, 0.1962, 0], ["B", "4b", 0.1221, 0.6741, 0.4926], ["B", "4b", 0.2485, 0.8233, 0.9653], ["O", "2a", 0, 0.7641, 0.3852], ["O", "4b", 0.1367, 0.7304, 0.8245], ["O", "4b", 0.1446, 0.3609, 0.419], ["O", "4b", 0.2194, 0.872, 0.3197]], "relaxed_in": "r²SCAN", "starting_structure": "a measured one from the Crystallography Open Database"}, "values": {"filled_shells": {"Pb 6s": {"electrons_per_atom": 1.9, "centre_eV": -4.97, "lower_mark_eV": -7.8, "upper_mark_eV": -0.6}, "Pb 6p": {"electrons_per_atom": 0.8, "centre_eV": -3.39, "lower_mark_eV": -6.0, "upper_mark_eV": -1.5}, "B 2p": {"electrons_per_atom": 1.1, "centre_eV": -6.54, "lower_mark_eV": -8.8, "upper_mark_eV": -3.3}, "O 2p": {"electrons_per_atom": 4.9, "centre_eV": -4.06, "lower_mark_eV": -8.6, "upper_mark_eV": -1.2}}, "shares_within_0.3_eV_of_the_valence_band_top_percent": {"O 2p": 78, "Pb 6s": 18, "Pb 6p": 2, "B 2p": 1, "the rest": 2}, "shares_within_0.3_eV_of_the_conduction_band_bottom_percent": {"Pb 6p": 78, "O 2p": 5, "B 2p": 3, "the rest": 13}, "shares_of_the_highest_filled_state_percent": {"O 2p": 78, "Pb 6s": 20, "Pb 6p": 1, "the rest": 1}, "shares_of_the_lowest_empty_state_percent": {"Pb 6p": 78, "O 2p": 4, "B 2p": 4, "the rest": 14}}, "ground_state": {"method": "r²SCAN", "program": "our DFT code", "energy_above_hull_meV_per_atom": 0, "magnetic_order": "none"}, "run_times": {"this_property": ["Our DFT code, r²SCAN single point with density of states (24 atoms, 108 k-points, 845-point k-mesh for the density of states): 33 s on 16 vCPUs (AMD EPYC)."]}}